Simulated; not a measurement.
{"formula": "Sr6CaSn(BO3)6", "space_group": "R-3", "property": "electronic permittivity and Born charges", "method": {"name": "HSE06 perturbation theory, with the ions held, on the structure from r²SCAN", "program": "dft", "known_error": "In our tests of HSE06 on 19 crystals without moments, the electronic permittivity was typically 2% from the measured one, and at worst 35% too low."}, "notes": ["The indices and the reflectance, at normal incidence, hold well below the gap and above the vibrations, and the polarisability is by Clausius and Mossotti's relation. A single permittivity is a mean over directions, and the single index and the reflectance follow from the mean electronic permittivity. The principal indices are listed lowest first, and the birefringence is their spread.", "Tensors have x along a and y in the plane of a and b, and a Born tensor is that of the atom at its site's listed position, with a row for each direction of the field. An element's sites are numbered in the structure's order.", "The structure's stability wasn't tested in HSE06.", "The values leave out spin–orbit coupling.", "The remaining notes are on the crystal's structure and ground state.", "The gap in r²SCAN is typically 20 to 30% too narrow, by our tests."], "values": {"electronic_permittivity": 2.91, "refractive_index": 1.7, "principal_refractive_indices": [1.702, 1.702, 1.711], "birefringence": 0.009, "reflectance_below_the_gap": 0.068, "electronic_polarisability_Å3_per_formula_unit": 37.3, "electronic_permittivity_tensor": [[2.9, 0, 0], [0, 2.9, 0], [0, 0, 2.93]], "born_charges_e": [{"site": "Sr", "mean": 2.5, "tensor": [[2.53, 0.2, 0.09], [0.14, 2.56, 0.01], [0.14, -0.06, 2.42]]}, {"site": "Ca", "mean": 2.37, "tensor": [[2.21, -0.11, 0], [0.11, 2.21, 0], [0, 0, 2.71]]}, {"site": "Sn", "mean": 4.03, "tensor": [[3.94, -0.05, 0], [0.05, 3.94, 0], [0, 0, 4.22]]}, {"site": "B", "mean": 2.05, "tensor": [[2.24, -0.76, -0.17], [-0.71, 1.36, -0.77], [-0.3, -0.47, 2.55]]}, {"site": "O1", "mean": -1.89, "tensor": [[-2.12, 0.42, -0.26], [0.54, -1.84, 0.35], [-0.28, 0.28, -1.71]]}, {"site": "O2", "mean": -1.84, "tensor": [[-1.89, -0.19, -0.14], [-0.29, -1.77, -0.27], [-0.21, -0.22, -1.86]]}, {"site": "O3", "mean": -1.89, "tensor": [[-1.48, 0.11, -0.06], [0.04, -1.64, 0.64], [0, 0.49, -2.54]]}]}, "structure": {"cell": {"a": 12.309, "c": 9.203}, "sites": [["Sr", "18f", 0.034, 0.466, 0.3078], ["Ca", "3a", 0, 0, 0], ["Sn", "3b", 0, 0, 0.5], ["B", "18f", 0.0575, 0.1929, 0.2402], ["O", "18f", 0.0091, 0.2636, 0.188], ["O", "18f", 0.031, 0.8675, 0.1598], ["O", "18f", 0.0362, 0.1587, 0.388]], "relaxed_in": "r²SCAN", "starting_structure": "a calculated one from the Materials Cloud three-dimensional crystals database, as copied in the data set Massive Atomic Diversity"}, "ground_state": {"method": "r²SCAN", "program": "dft", "energy_above_hull_meV_per_atom": 0, "magnetic_order": "none"}, "run_times": {"this_property": ["HSE06 single point (32 atoms, 2×2×2 k-mesh): 17 s on 16 vCPUs (AMD EPYC).", "HSE06 DFPT permittivity and Born charges with their ground state (32 atoms, 2×2×2 k-mesh): 4.8 min on 16 vCPUs (AMD EPYC).", "Together these used 82 vCPU-minutes."]}}